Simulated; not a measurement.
{"formula": "Zr4Fe2N", "space_group": "Fd-3m", "property": "dilute substitutional solute", "of": {"solute": "O", "on_the_site_of": "N"}, "method": {"name": "r²SCAN supercell, relaxed in a fixed cell and corrected for its strain", "program": "dft", "known_error": "In pure non-magnetic metals, plain r²SCAN missed 22 measured heats of solution by 0.13 eV on average and up to 0.5, 32 changes of volume by 0.6 Å³ and up to 3.8, with transition metals' the worst, and 18 bindings with a vacancy by 0.07 eV and up to 0.2, and all three heats at saturation were 0.3 to 0.7 eV too high; no compound was checked; no magnet was checked in this functional."}, "notes": ["One atom of O took the place of one of N in an antiferromagnetic supercell of 56 atoms that repeats every 8.7 Å, and the atoms were relaxed in the fixed cell. Each of two unlike sites was calculated.", "The remaining notes are on the crystal's structure and ground state.", "r²SCAN can give a metal moments that are too large, or that the real one lacks, and can choose the wrong order."], "caution": "The crystal's structure or ground state is in some doubt; see the notes after the results.", "structure": {"origin_choice": 2, "cell": {"a": 12.255}, "sites": [["Zr", "16c", 0, 0, 0], ["Zr", "48f", 0.441, 0.125, 0.125], ["Fe", "32e", 0.2064, 0.2064, 0.2064], ["N", "16d", 0.5, 0.5, 0.5]], "relaxed_in": "r²SCAN", "starting_structure": "a calculated one from the Materials Project"}, "values": {"replaces": "N", "heat_of_solution_from_its_element_eV": -6.15, "chemical_potential_of_the_replaced_atom_for_that_heat_from_its_element_eV": -4.13, "heat_of_solution_at_saturation_eV": -0.05, "change_of_volume_Å3_per_solute_atom": -0.1}, "ground_state": {"method": "r²SCAN", "program": "dft", "energy_above_hull_meV_per_atom": 55, "magnetic_order": "antiferromagnetic"}, "notes_on_the_results": {"notes": ["Its heat of solution on N is −6.15 eV, counted from O₂ molecules, so dissolving it gives off heat. By these energies the host lies above a mixture of other phases, and so can't grow in equilibrium. The conditions that those would set stand in for its growth, with a chemical potential, counted from the element at 0 K, of −4.13 eV for N. The heat would be −6.11 eV on N. At saturation the heat on N is −0.05 eV, with chemical potentials, counted from the elements at 0 K, of −6.10 eV for O and −4.13 eV for N, in equilibrium with solid Zr₄N from Alexandria, solid Zr₂N from the Materials Project and solid Zr₆ON from Alexandria. That heat depends on how stable solid Zr₄N and solid Zr₆ON really are, for which only a predicted structure was used. With little or no cost even then, it may dissolve far beyond the dilute limit, or form a compound that isn't listed. The other elements' sites weren't calculated, and may be cheaper. The host lies 55 meV per atom above its competing phases of other formulas, and is taken as level with them for the chemical potentials, which is a convention: setting them by the host and some of those phases could move a heat by many times that much.", "With the O on N, relaxing moves the nearest atoms: 6 Zr by 0.03 Å outwards. The O stays on the site, and as nearest neighbours has 6 Zr at 2.31 Å. By the cell's stress and the host's bulk modulus, each atom of O would hardly change the crystal's volume, by −0.1 Å³. The O has next to no moment.", "On N the O would change the volume by −0.2 Å³, and has 6 Zr at 2.31 Å.", "No site between the atoms was calculated. Each cell was relaxed again after the O had been pushed 0.3 Å off its place, so that no symmetry could hold it. That gained no more than 0.02 eV. A lower form may still have been missed. Zero-point motion and the entropy of vibrations are left out.", "The remaining notes are on the crystal's structure and ground state.", "In its magnetic order, a distortion strains the crystal by up to 0.3% and shifts atoms by up to 0.03 Å, which is averaged out in the structure that is given."]}, "run_times": {"this_property": ["Choice of a supercell: 2 s on 16 vCPUs (AMD EPYC).", "r²SCAN single point, 5 runs (56 atoms, 150 k-points, spin-polarised): 3.2 to 6.2 min each on 16 vCPUs, summing to 22 min.", "r²SCAN relaxation in a fixed cell, 6 runs (56 atoms, 24 k-points, spin-polarised): from 88 s to 4.3 min (both of those: 5 steps) on 16 vCPUs, summing to 16 min.", "Together these used 10 vCPU-hours.", "Its runs, timed or not, include those on the perfect crystal, but not any shared ones behind its elements' energies and its competing phases."]}}